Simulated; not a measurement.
{"formula": "Nb2MnRu", "space_group": "Fm-3m", "property": "magnetic ground state among collinear orders", "method": {"name": "r²SCAN", "program": "dft", "known_error": "On metals of V to Ni other than oxides and halides in our tests, it told rightly whether a magnet has a net moment or is an antiferromagnet in 82 of 96, made strong magnets' net moments 14% too large on average, and gave moments to 13 of 22 that have no magnetic order. Its competing phases and elements may have used any of our builds. Put on one zero, their energies agreed within 0.13 meV per atom in nine of ten, but about one magnetic run in fifty ended in another state."}, "notes": ["The moments are spins alone, and a site's is that within a sphere whose radius is about 0.4 of its atom's shortest bond.", "Plain r²SCAN's moments in the antiferromagnetic metals that we tested were about right where the measured ones are large, but 1 to 2 μB too high where those are about 2 μB or less. Plain r²SCAN also gives moments, small or large, to many metals that have no magnetic order."], "caution": "Some of these results are doubtful; see the notes after them.", "values": {"magnetic_order": "antiferromagnetic", "kind_of_order_is_decided_in_this_method": true, "net_moment_μB_per_formula_unit": 0.0, "site_moments_μB": {"Mn": [1.77, -1.77], "Ru": [0.17, -0.17]}, "list_of_orders": [{"order": "parallel spins (2.5 μB on Mn)", "energy_meV_per_magnetic_atom": 0}, {"order": "the ground state's order (spins opposed in 2/3 of the Mn–Mn pairs at 4.44 Å and none at 6.28 Å)", "energy_meV_per_magnetic_atom": 7.3}, {"order": "spins opposed in 2/3 of the Mn–Mn pairs at 4.44 Å and 1/3 at 6.28 Å", "energy_meV_per_magnetic_atom": 26}, {"order": "no moments", "energy_meV_per_magnetic_atom": 40}]}, "structure": {"cell": {"a": 6.246}, "sites": [["Nb", "8c", 0.25, 0.25, 0.25], ["Mn", "4a", 0, 0, 0], ["Ru", "4b", 0.5, 0.5, 0.5]], "relaxed_in": "r²SCAN", "starting_structure": "a calculated one from the Alexandria database"}, "ground_state": {"method": "r²SCAN", "program": "dft", "energy_above_hull_meV_per_atom": 121}, "notes_on_the_results": {"notes": ["By their coarse meshes of k-points, the list's energies can be several meV off.", "Spins are opposed in 2/3 of the Mn–Mn pairs at 4.42 Å and in none at 6.25 Å. The spins form alternating (100) layers, 3.1 Å apart.", "This is the lowest state found from ten collinear starts. The list's distances and energies, per Mn, are from rougher runs with fewer k-points, on the structure relaxed from parallel spins. With the two compared states relaxed and with the full k-points, this state lies 13.6 meV per Mn below parallel spins. The list leaves out further states, from +46 up.", "In its magnetic order, a distortion strains the crystal by up to 0.7%, which is averaged out in the structure that is given."]}}